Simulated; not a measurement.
{"formula": "Mg14MnTiO16", "space_group": "Pmmm", "property": "magnetic ordering temperature, exchange couplings and magnons", "method": {"name": "r²SCAN linear response, with a classical Monte Carlo", "program": "The DFT code and UppASD 6.0.2"}, "notes": ["The spins are turned slightly, with all the electrons free to relax, and the energy is mapped on E = −Σ J e·e over pairs of unit vectors, so a positive J favours parallel spins.", "The magnons are from linear spin-wave theory without anisotropy.", "The response leaves out the U with which the crystal was relaxed.", "The Curie–Weiss temperature is much rougher than an ordering temperature, and can have the wrong sign where couplings compete.", "A coupling's neighbours are the number of such pairs that an atom of its first site has, on average.", "The remaining notes are on the crystal's structure and ground state.", "In our tests on oxides, the gap in r²SCAN with a U missed measured ones by 0.5 eV on average, and was about as often too wide as too narrow.", "r²SCAN+U can choose the wrong magnetic order, or give one to a crystal that really has none."], "caution": "Some of these results are doubtful; see the notes after them.", "values": {"neel_temperature_K": 107, "mean_field_temperature_K": 259, "curie_weiss_temperature_K": -215, "model_keeps_the_order": true, "magnon_bandwidth_meV": 78, "fastest_magnon_speed_km_per_s": 17, "slowest_magnon_speed_km_per_s": 0.93, "mean_spins_with_what_they_induce_μB": {"Mn": 4.9, "Ti": 1.88}, "chief_couplings": [{"pair": "Mn–Mn", "distance_Å": 4.24, "neighbours": 2, "spins": "opposed", "J_meV": -19.1}, {"pair": "Ti–Ti", "distance_Å": 4.24, "neighbours": 2, "spins": "opposed", "J_meV": -22.7}, {"pair": "Ti–Ti", "distance_Å": 8.47, "neighbours": 2, "spins": "parallel", "J_meV": 0.8}, {"pair": "Ti–Ti", "distance_Å": 8.47, "neighbours": 2, "spins": "parallel", "J_meV": 0.5}, {"pair": "Mn–Ti", "distance_Å": 4.24, "neighbours": 2, "spins": "opposed", "J_meV": -12.2}, {"pair": "Mn–Ti", "distance_Å": 5.99, "neighbours": 4, "spins": "parallel", "J_meV": -0.25}]}, "structure": {"cell": {"a": 4.236, "b": 8.473, "c": 8.514}, "sites": [["Mg", "1a", 0, 0, 0], ["Mg", "1e", 0, 0.5, 0], ["Mg", "2o", 0.5, 0.2502, 0], ["Mg", "2p", 0.5, 0.2476, 0.5], ["Mg", "2s", 0.5, 0, 0.2469], ["Mg", "2t", 0.5, 0.5, 0.2473], ["Mg", "4u", 0, 0.2509, 0.2471], ["Mn", "1c", 0, 0, 0.5], ["Ti", "1g", 0, 0.5, 0.5], ["O", "1b", 0.5, 0, 0], ["O", "1d", 0.5, 0, 0.5], ["O", "1f", 0.5, 0.5, 0], ["O", "1h", 0.5, 0.5, 0.5], ["O", "2m", 0, 0.2493, 0], ["O", "2n", 0, 0.2511, 0.5], ["O", "2q", 0, 0, 0.2418], ["O", "2r", 0, 0.5, 0.2387], ["O", "4v", 0.5, 0.2497, 0.2511]], "relaxed_in": "r²SCAN+U (U = 1.7 eV on Mn and 1.4 eV on Ti)", "starting_structure": "a calculated one from the Materials Project"}, "ground_state": {"method": "r²SCAN+U", "program": "dft", "energy_above_hull_meV_per_atom": 63, "magnetic_order": "antiferromagnetic"}, "notes_on_the_results": {"notes": ["In this calculation it is an insulator.", "All of one atom's couplings add up to: Mn +62.2, Ti +71.0 meV. In such a sum each counts as positive where it favours this order. The model fades them out between 7 and 14 Å, and each sum is of the faded ones, though the chief couplings are given whole. In the model, parallel spins lie 66 meV per spin above this order, with the structure held.", "In the model this order is stable against every small turn, so no spiral, canting or other order lies lower.", "In one direction its order has next to no stiffness, since its layers or chains are hardly coupled or since couplings cancel, and a lone layer or chain of such spins never quite orders. So the Monte Carlo's figure is only an estimate: the temperature at which the order spreads across the finite sample that was simulated, or across one of its layers. Whether and where the real crystal orders would depend on its anisotropy and on quantum fluctuations, which are left out.", "The response is on a k-mesh of 54 points, with a smearing of 0.05 eV.", "With the same couplings, quantum spins that all had one S would have mean-field and Curie–Weiss temperatures (S + 1)/S times as large as these classical ones. But the model's moments differ in size, and if the real spins do too, no such factor holds.", "For Cr, Mn, Fe and Ni, r²SCAN's couplings are usually too strong (judging by Alaei et al., arXiv:2504.15764). Classical spins order too low, which partly hides that in the temperature.", "The remaining notes are on the crystal's structure and ground state.", "The lowest calculated mixture of competing phases rests on the fitted energy of Mn, with which that metal's compounds are usually off by 0.1 eV for each of its atoms, and seldom by over 0.3. Alloys and other metal-rich compounds of Mn are left out in r²SCAN+U, and one of them might lower the mixture."]}, "run_times": {"this_property": ["r²SCAN single point (64 atoms, 36 k-points, spin-polarised, light settings): 37 s on 16 vCPUs (AMD EPYC).", "r²SCAN single point with exchange couplings (64 atoms, 54 k-points, spin-polarised): 4.6 min on 16 vCPUs (Intel Xeon).", "UppASD, classical Heisenberg Monte Carlo temperature scan with the model's ground state and spin waves (4 spins and 156 couplings per cell, supercells of some thousands of spins): 2.0 min on 2 vCPUs (AMD EPYC).", "Together these used 88 vCPU-minutes."]}}